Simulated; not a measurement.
{"title": "F• breaking the last Si–O back bond of (*O)SiF₃, from the Si side, on amorphous SiO₂ with 4.1 F per nm² (after 1 HF), at site 2", "sort": "a radical's attack on the last back bond", "process": "chemical etching, by neutral molecules or atoms in a vacuum, with no ions, light or solvent", "equation": "(*O)SiF₃ + F(g) → *O• + SiF₄(g)", "notation": "A star marks an atom that is bound to the rest of the solid, a dot a dangling bond, and (g) one molecule or atom in the gas.", "surface": "amorphous SiO₂ with 4.1 F per nm². The surface had already been through (*O)₂SiF₂ + HF(g) → (*O)SiF₃ + *OH. Each earlier step gave the lowest such product that a search found, whatever its barrier. The values are those of this slab's site 2 alone, and a glass's other sites can differ widely, even with the same formula.", "molecules": ["F, fluorine atom"], "series": [{"series": "A radical breaks one of a surface atom's bonds (the surface: amorphous SiO₂ with 4.1 F per nm²; the site: 2; the bond: to *O (a back bond); the atom's end groups: F₃; the atom's bonds to the solid: 1; the atom that the radical attacks: the reacting one; the earlier steps: 1 × HF)", "what_changes": "the etchant", "here": "F"}, {"series": "A radical breaks one of a surface atom's bonds (the etchant: F; the atom's end groups: F₃; the atom's bonds to the solid: 1; the atom that the radical attacks: the reacting one; the earlier steps: 1 × HF; the kind of bond: one to the solid)", "what_changes": "the surface and its site", "here": "amorphous SiO₂ with 4.1 F per nm²; site 2; (*O)SiF₃; bond to *O (a back bond)"}, {"series": "A radical breaks one of a surface atom's bonds (the etchant: F; the surface: amorphous SiO₂ with 4.1 F per nm²; the site: 2; the atom's end groups at first: F₂; the atom that the radical attacks: the reacting one; the kind of bond: one to the solid; the earlier steps' gas: HF)", "what_changes": "the number of earlier steps on that atom", "here": "1, (*O)SiF₃, bond to *O (a back bond)"}], "method": {"slab": "The slab was cut from a glass that the learned potential PET-MAD-S 1.6 quenched from the melt, and that r²SCAN+rVV10 relaxed to zero stress. Its lower part is held, and the cut bonds there are capped with H or OH. That potential chose which silanols to condense, and annealed the top, and r²SCAN+rVV10 then chose among several forms. F took the place of every silanol's OH, and one Si bears two. For this record DFT relaxed all but the 34 held atoms of the slab's 97 (Si₂₉H₇O₅₄F₇), in a periodic cell of 12.05 by 12.04 Å at 91° (1.45 nm²) that is 27.5 Å high.", "dft": "Plane-wave PAW DFT in our DFT code, with a cutoff of 570 eV (around which the plane waves fade out), the Γ point alone, Gaussian smearing of 0.01 eV and a dipole correction. Each gas is one molecule in a box, at the same cutoff. Structures were converged on r²SCAN+rVV10's own forces, to 0.03 eV/Å unless a doubt says otherwise, by our optimiser, in which a learned potential only chooses the next point. Each energy is then a single point with a search for lower electronic states, magnetic ones included. The values in HSE06-D3(BJ), rev-vdW-DF2 and RPBE are such single points on r²SCAN+rVV10's structures, and not those methods' own minima or saddles. RPBE has no dispersion term, so can put a state that dispersion binds, as it does a large adsorbed molecule, far too high. VASP 6.6.1 repeated r²SCAN+rVV10's single points, with its own PAW datasets and a cutoff of 600 eV.", "search": "Paths were searched with the potential PET-MAD (PET-MAD-S 1.6, learned from r²SCAN without spin), with D3(BJ) added. From 1 choice of reacting atoms it relaxed 101 poses with the bonds half made, tried to climb from 8 of them to saddles, and drove the bonds from 10 other starts, and found 10 paths, repeats included. The lowest paths, if any, were then tried in DFT. Each saddle has a negative curvature in DFT, and was followed down on both sides. A lower path, or another reaction altogether, may exist. Any barrier between the gas and the path's start wasn't searched for in DFT. Beside those counts, a second search from 26 new starts, with another learned potential, offered DFT one further path. Paths that begin after some other reaction were refused. The lowest product was also sought by a second search, from new starts. DFT also relaxed an adsorbed form that was built from a like step's. That gave the adsorbed complex. Those searches gave DFT a path over a saddle, with its top at +0.04 eV from the reactants apart in r²SCAN+rVV10. In a further try DFT led the etchant to the bond along 5 open lines, which PET-MAD had helped to choose. On a line, one of the etchant's atoms was held near points 0.2 Å apart while the rest relaxed roughly, and was then let go. Saddles were sought freely from the humps of any line that ended as asked. Of 5 starts, 5 gave the step's new bonds with no other change, and none took the etchant to another atom or bond. The path that is given came from that try.", "clusters": "A value “on a cluster” is the slab's in HSE06-D3(BJ), plus the named method's less HSE06-D3(BJ)'s on H3F4OSi2, which is cut from each structure around the reacting atoms, with H on its 3 cut bonds. A gas is its own cluster. Those runs are our DFT code's, all-electron and scalar-relativistic, with the functionals in x2c-TZVPPall with added diffuse functions, and with no counterpoise correction. CCSD(T) is on restricted Hartree–Fock orbitals, with a frozen core and frozen natural orbitals, in x2c-TZVPPall, and MP2 adds the step to x2c-QZVPPall with diffuse functions, without extrapolating. Whatever the cluster leaves out, such as most of a molecule's binding by dispersion, stays the hybrid's. As a test of the cut, the change from r²SCAN+rVV10 to HSE06-D3(BJ) in the reaction energy differs by 0.03 eV between cluster and slab, or 5% of that value.", "zero_point_terms": "They are harmonic, from the vibrations of 7 atoms at and around the reacting bonds, with all the others held.", "warnings": "The optimiser's points go through the program's interface for dynamics, which can warn of a trajectory's energy whenever the search jumps to an unrelated structure. A real change of electronic state at a given structure shows against its single point, and is then listed as a doubt."}, "known_errors": ["For five abstractions of H from silanes and germane by H or Br atoms in the gas, whose measured activation energies are 0.03 to 0.22 eV, r²SCAN+rVV10 and HSE06-D3(BJ) gave no barrier, and CCSD(T) on r²SCAN+rVV10's paths was 67% too low, so all missed our mark. The highest step of one atom's removal didn't predict the measured activation energies of eight whole etches of Si and SiO₂, and missed our mark. Three of those, all by halogens or their atoms, had a stage for which no path to a stable product was found, and the other five were off by 0.8 eV on average (about 80%).", "In a random 44 steps with a whole barrier, a harder search from another seed moved that by a mean 0.04 eV (3%), and lowered no highest saddle by over 0.05 eV, but in two it found only a barrier 0.3 or 0.5 eV (5 or 48%) higher. Of eight with a partial or stray path, it lowered one by 1.05 eV (75% of those barriers' mean). Of 11 with no barrier, it gave a saddle in one. ", "Energies are electronic ones, extrapolated to no smearing, with no zero-point, thermal or entropy terms and no spin–orbit coupling. They hold for this slab and coverage, and the slab's size wasn't varied for this case.", "A surface that earlier steps prepared may not be in its lowest form. ", "A radical's barrier depends on the side from which it comes, and even a harder search can miss the best side. "], "doubts": ["Semilocal DFT spreads an unpaired electron too widely, which usually lowers a radical's barriers, and can remove them."], "reacting_bonds": {"mechanism_searched": "The radical binds to the reacting Si atom, and the bond parts. An attack on the bond's other atom is another step.", "site_and_mechanism": "directly", "bonds_to_form": ["Si72–F98"], "bonds_to_break": ["Si72–O70"]}, "outcome": "One saddle was found on the path. The step's largest rise is from the path's end to the products apart. A free etchant may well be drawn to another atom first.", "values": [{"quantity": "barrier", "definition": "The energy of the saddle less that of the adsorbed complex. The path itself starts 0.08 eV above the latter, and no barrier between those two was calculated.", "eV": {"r²SCAN+rVV10": 0.08, "CCSD(T) on a cluster": 0.37, "HSE06-D3(BJ)": 0.1, "rev-vdW-DF2": 0.05, "RPBE": 0.03, "ωB97M-V on a cluster": 0.14, "r²SCAN+rVV10 in VASP": 0.08}, "agreement": "The slab's 3 methods with dispersion span 0.05 eV.", "zero_point_term_to_add_eV": {"r²SCAN+rVV10": -0.01}}, {"quantity": "saddle's energy from the gas", "definition": "The energy of the saddle less that of the reactants apart. It's negative where the saddle lies below the gas's level.", "eV": {"r²SCAN+rVV10": -0.29, "CCSD(T) on a cluster": 0.25, "HSE06-D3(BJ)": -0.02, "rev-vdW-DF2": -0.48, "RPBE": -0.16, "ωB97M-V on a cluster": 0.03, "r²SCAN+rVV10 in VASP": -0.29}, "agreement": "The slab's 3 methods with dispersion agree on the sign, and span 0.46 eV, or 159% of r²SCAN+rVV10's value. RPBE, without dispersion, has the same sign as r²SCAN+rVV10. CCSD(T) on a cluster has the opposite sign to r²SCAN+rVV10.", "zero_point_term_to_add_eV": {"r²SCAN+rVV10": 0.01}}, {"quantity": "reverse barrier", "definition": "The energy of the saddle less that of the path's end.", "eV": {"r²SCAN+rVV10": 0.71, "CCSD(T) on a cluster": 0.99, "HSE06-D3(BJ)": 0.78, "rev-vdW-DF2": 0.65, "RPBE": 0.78, "ωB97M-V on a cluster": 0.85, "r²SCAN+rVV10 in VASP": 0.71}, "agreement": "The slab's 3 methods with dispersion span 0.13 eV, or 18% of r²SCAN+rVV10's value.", "zero_point_term_to_add_eV": {"r²SCAN+rVV10": -0.01}}, {"quantity": "largest rise", "definition": "Each method's own largest rise from one state to a later one, between the reactants and the products, among the states that it calculated. In r²SCAN+rVV10 it's from the path's end to the products apart.", "eV": {"r²SCAN+rVV10": 0.28, "CCSD(T) on a cluster": 0.37, "HSE06-D3(BJ)": 0.25, "rev-vdW-DF2": 0.15, "RPBE": 0.03, "ωB97M-V on a cluster": 0.29, "r²SCAN+rVV10 in VASP": 0.29}, "agreement": "The slab's 3 methods with dispersion span 0.13 eV, or 46% of r²SCAN+rVV10's value.", "zero_point_term_to_add_eV": {"r²SCAN+rVV10": -0.02}}, {"quantity": "adsorption energy", "definition": "The energy of the adsorbed complex less that of the reactants apart. It's negative where the gas binds, before it reacts. Only places near the reacting sites were searched.", "eV": {"r²SCAN+rVV10": -0.37, "CCSD(T) on a cluster": -0.11, "HSE06-D3(BJ)": -0.12, "rev-vdW-DF2": -0.53, "RPBE": -0.19, "ωB97M-V on a cluster": -0.12, "r²SCAN+rVV10 in VASP": -0.37}, "agreement": "The slab's 3 methods with dispersion agree on the sign, and span 0.41 eV, or 111% of r²SCAN+rVV10's value. RPBE, without dispersion, has the same sign as r²SCAN+rVV10.", "zero_point_term_to_add_eV": {"r²SCAN+rVV10": 0.02}}, {"quantity": "reaction energy", "definition": "The energy of the products apart less that of the reactants apart. It's negative where the step releases energy. The surface after was relaxed from this path's end, and may not be in its lowest form.", "eV": {"r²SCAN+rVV10": -0.72, "CCSD(T) on a cluster": -0.49, "HSE06-D3(BJ)": -0.54, "rev-vdW-DF2": -0.98, "RPBE": -1.21, "ωB97M-V on a cluster": -0.53, "r²SCAN+rVV10 in VASP": -0.71}, "agreement": "The slab's 3 methods with dispersion agree on the sign, and span 0.44 eV, or 61% of r²SCAN+rVV10's value. RPBE, without dispersion, has the same sign as r²SCAN+rVV10.", "zero_point_term_to_add_eV": {"r²SCAN+rVV10": 0.0}}, {"quantity": "reaction energy before anything leaves", "definition": "The energy of the path's end less that of the reactants apart.", "eV": {"r²SCAN+rVV10": -1.0, "CCSD(T) on a cluster": -0.74, "HSE06-D3(BJ)": -0.8, "rev-vdW-DF2": -1.13, "RPBE": -0.94, "ωB97M-V on a cluster": -0.82, "r²SCAN+rVV10 in VASP": -1.0}, "agreement": "The slab's 3 methods with dispersion agree on the sign, and span 0.33 eV, or 33% of r²SCAN+rVV10's value. RPBE, without dispersion, has the same sign as r²SCAN+rVV10.", "zero_point_term_to_add_eV": {"r²SCAN+rVV10": 0.02}}, {"quantity": "desorption energy of what leaves", "definition": "The energy of the products apart less that of the path's end. It includes the surface's relaxation afterwards, and no barrier to it was searched for.", "eV": {"r²SCAN+rVV10": 0.28, "CCSD(T) on a cluster": 0.25, "HSE06-D3(BJ)": 0.25, "rev-vdW-DF2": 0.15, "RPBE": -0.27, "ωB97M-V on a cluster": 0.29, "r²SCAN+rVV10 in VASP": 0.29}, "agreement": "The slab's 3 methods with dispersion agree on the sign, and span 0.13 eV, or 46% of r²SCAN+rVV10's value. RPBE, without dispersion, has the opposite sign to r²SCAN+rVV10.", "zero_point_term_to_add_eV": {"r²SCAN+rVV10": -0.02}}], "rate_constants": {"about": "log₁₀ of rates in s⁻¹ over one saddle at one site, by harmonic transition-state theory. Each takes its method's energies, and r²SCAN+rVV10's quantum vibrations of the atoms that the zero-point terms cover, with those under 50 cm⁻¹ raised to that. The spread is that of the methods with dispersion. It isn't the whole error, since tunnelling, other paths, anharmonic motion and the other atoms' entropy are left out. None is given where a barrier is too low for the theory, or from a molecule that the method binds by under 3kT. They haven't been checked against measurements, and aren't rates of growth or etching.", "tables": [{"of": "From the gas over the saddle. It's for a free site and an ideal gas at 1 Torr, and holds while adsorbed molecules mostly desorb again. None is given where they would mostly fill the site.", "rates": [{"celsius": 25, "log10_per_second": {"r²SCAN+rVV10": null, "CCSD(T) on a cluster": -0.4, "HSE06-D3(BJ)": 4.3, "rev-vdW-DF2": null, "RPBE": null, "ωB97M-V on a cluster": 3.4}}, {"celsius": 250, "log10_per_second": {"r²SCAN+rVV10": null, "CCSD(T) on a cluster": 1.6, "HSE06-D3(BJ)": 4.2, "rev-vdW-DF2": null, "RPBE": null, "ωB97M-V on a cluster": 3.7}}, {"celsius": 600, "log10_per_second": {"r²SCAN+rVV10": null, "CCSD(T) on a cluster": 2.7, "HSE06-D3(BJ)": 4.2, "rev-vdW-DF2": null, "RPBE": null, "ωB97M-V on a cluster": 4.0}}]}, {"of": "From the adsorbed complex over the saddle. The molecule can desorb instead, so this doesn't rank gases by how readily they react. Another stretch of the step rises by more than this barrier, so the whole step can be slower.", "rates": [{"celsius": 25, "log10_per_second": {"r²SCAN+rVV10": 11.4, "CCSD(T) on a cluster": 6.6, "HSE06-D3(BJ)": 11.1, "rev-vdW-DF2": 11.8, "RPBE": null, "ωB97M-V on a cluster": 10.3}, "spread_in_decades": 5.2}, {"celsius": 250, "log10_per_second": {"r²SCAN+rVV10": 11.9, "CCSD(T) on a cluster": null, "HSE06-D3(BJ)": null, "rev-vdW-DF2": null, "RPBE": null, "ωB97M-V on a cluster": null}}, {"celsius": 600, "log10_per_second": {"r²SCAN+rVV10": 12.2, "CCSD(T) on a cluster": null, "HSE06-D3(BJ)": null, "rev-vdW-DF2": null, "RPBE": null, "ωB97M-V on a cluster": null}}]}, {"of": "Backwards from the path's end over the saddle. The molecule can desorb instead, so this doesn't rank gases by how readily they react.", "rates": [{"celsius": 25, "log10_per_second": {"r²SCAN+rVV10": 0.2, "CCSD(T) on a cluster": -4.5, "HSE06-D3(BJ)": -0.9, "rev-vdW-DF2": 1.2, "RPBE": null, "ωB97M-V on a cluster": -2.0}, "spread_in_decades": 5.7}, {"celsius": 250, "log10_per_second": {"r²SCAN+rVV10": 5.4, "CCSD(T) on a cluster": 2.7, "HSE06-D3(BJ)": 4.8, "rev-vdW-DF2": null, "RPBE": null, "ωB97M-V on a cluster": 4.1}}, {"celsius": 600, "log10_per_second": {"r²SCAN+rVV10": 8.2, "CCSD(T) on a cluster": 6.5, "HSE06-D3(BJ)": 7.8, "rev-vdW-DF2": null, "RPBE": null, "ωB97M-V on a cluster": 7.4}}]}]}, "notes": ["A separate search over sites and conformers found no product of this equation alone that lies more than 0.05 eV below this path's."], "states": {"about": "All of these are r²SCAN+rVV10's, unless a key names another method. An atom's number is its place in the cell, and a bonded neighbour is any atom within about 1.3 times the sum of the covalent radii, which at a saddle can be a mere contact. Energies count from the surface before the step, with any arriving gas far away. An imaginary wavenumber is from DFT's curvature along a direction that the optimiser's model gave, so its size is a lower limit. Atoms' moments are Hirshfeld's. A slab's gap and edges are those of the whole thin slab at its k-points, surface states and underside included, so they aren't the material's own. Where a molecule has no bound empty level, its LUMO is a state of its box. The dipole is the whole cell's, and is positive where its positive end is on top.", "in_order": [{"state": "the surface before the step", "is": "a minimum", "lengths_Å": {"Si72–O70": 1.6}, "bonded_neighbours_Å": {"O70": "Si72 1.60, Si79 1.60", "Si72": "F93 1.56, F96 1.56, F92 1.57, O70 1.60"}, "bader_charges_e": {"O70": -1.67, "Si72": 3.39}, "gap_eV": {"r²SCAN+rVV10": 6.46, "HSE06-D3(BJ)": 7.63}, "band_edges_from_the_vacuum_eV": {"r²SCAN+rVV10": {"highest_filled": -8.77, "lowest_empty": -2.31}, "HSE06-D3(BJ)": {"highest_filled": -9.74, "lowest_empty": -2.11}}, "dipole_e_Å": -0.81, "angles_deg": {"Si72–O70–Si79": 141}}, {"state": "the arriving gas", "is": "an atom of F", "bonded_neighbours_Å": {"F98": "none"}, "bader_charges_e": {"F98": 0.0}, "moments_muB": {"molecule": 1.0, "F98": 1.0}}, {"state": "the adsorbed complex", "is": "a minimum off the path, the lowest that was found with the gas whole, which may lie at another site", "energy_eV": -0.37, "lengths_Å": {"F98–O76": 2.12, "F98–Si67": 2.72}, "bonded_neighbours_Å": {"Si67": "O59 1.61, O73 1.62, O61 1.63, O76 1.64", "O76": "Si69 1.62, Si67 1.64", "F98": "none"}, "bader_charges_e": {"Si67": 3.36, "O76": -1.5, "F98": -0.2}, "moments_muB": {"cell": 1.0, "F98": 0.78, "O76": 0.2}, "gap_eV": {"r²SCAN+rVV10": 1.71, "HSE06-D3(BJ)": 3.37}, "dipole_e_Å": -0.89}, {"state": "the path's start", "is": "a minimum", "energy_eV": -0.3, "lengths_Å": {"Si72–F98": 2.5, "Si72–O70": 1.62}}, {"state": "the saddle", "is": "a saddle", "energy_eV": -0.29, "lengths_Å": {"Si72–F98": 2.35, "Si72–O70": 1.63}, "angles_deg": {"O70–Si72–F98": 59}, "imaginary_wavenumber_per_cm": 56, "bonded_neighbours_Å": {"O70": "Si79 1.63, Si72 1.63", "Si72": "F93 1.56, F96 1.56, F92 1.57, O70 1.63", "F98": "none"}, "bader_charges_e": {"O70": -1.46, "Si72": 3.39, "F98": -0.24}, "moments_muB": {"cell": 1.0, "F98": 0.72, "O70": 0.25}, "gap_eV": {"r²SCAN+rVV10": 1.53, "HSE06-D3(BJ)": 3.13}, "dipole_e_Å": -0.93}, {"state": "the path's end", "is": "a minimum", "energy_eV": -1.0, "lengths_Å": {"Si72–F98": 1.57, "Si72–O70": 2.81}, "bonded_neighbours_Å": {"O70": "Si79 1.65", "Si72": "F92 1.56, F93 1.56, F96 1.56, F98 1.57", "F98": "Si72 1.57"}, "bader_charges_e": {"O70": -0.89, "Si72": 3.4, "F98": -0.84}, "moments_muB": {"cell": 1.0, "O70": 0.83}, "gap_eV": {"r²SCAN+rVV10": 1.19, "HSE06-D3(BJ)": 2.77}, "dipole_e_Å": -0.72}, {"state": "the surface after the step", "is": "a minimum", "bonded_neighbours_Å": {"O70": "Si79 1.64"}, "bader_charges_e": {"O70": -0.9}, "moments_muB": {"cell": 1.0, "O70": 0.83}, "gap_eV": {"r²SCAN+rVV10": 2.03, "HSE06-D3(BJ)": 3.66}, "band_edges_from_the_vacuum_eV": {"r²SCAN+rVV10": {"highest_filled": -8.6, "lowest_empty": -6.56}, "HSE06-D3(BJ)": {"highest_filled": -9.61, "lowest_empty": -5.95}}, "dipole_e_Å": -0.76}, {"state": "the leaving gas", "is": "a molecule of SiF₄", "lengths_Å": {"Si72–F98": 1.56}, "bonded_neighbours_Å": {"Si72": "F96 1.56, F98 1.56, F93 1.56, F92 1.56", "F98": "Si72 1.56"}, "bader_charges_e": {"Si72": 3.4, "F98": -0.85}, "homo_lumo_gap_eV": {"r²SCAN+rVV10": 10.51, "HSE06-D3(BJ)": 11.53}}]}, "structures": {"about": "Positions in Å of the reacting groups and the atoms that hold them, with the vacuum along +z. The minima and saddles are r²SCAN+rVV10's. The slab is periodic in its plane, so two bonded atoms may be printed a cell apart.", "the path's start": "O70 9.89 6.48 15.29; Si72 8.78 7.62 15.62; Si79 11.48 6.35 15.02; F92 8.89 8.63 14.42; F93 9.08 8.42 16.92; F96 7.34 7.03 15.64; F98 9.30 5.69 17.11", "the saddle": "O70 9.88 6.52 15.26; Si72 8.79 7.67 15.63; Si79 11.48 6.35 15.02; F92 8.88 8.64 14.39; F93 9.14 8.55 16.87; F96 7.33 7.12 15.68; F98 9.27 5.93 17.12", "the path's end": "O70 9.67 6.71 14.78; Si72 8.32 8.49 16.49; Si79 11.30 6.45 14.88; F92 9.36 9.40 15.78; F93 7.58 9.31 17.59; F96 7.26 7.89 15.50; F98 9.09 7.31 17.18"}, "notes_on_the_results": {"doubts": ["This is one patch of 1.5 nm² of one glass, whose sites differ from each other and from other patches'. It has strained small rings, and hollows about 5 Å deep. Its highest filled level lies at its back."]}, "run_times": ["search for the lowest product with the learned potential PET-MAD and D3(BJ), 2 runs (97 to 98 atoms): 359 to 509 s each on 16 vCPUs (AMD EPYC, Intel Xeon).", "r²SCAN+rVV10 relaxation in our DFT code, with the learned potential PET-MAD choosing the steps, 18 runs (93 to 98 atoms): 36 to 1,072 s each on 16 vCPUs (AMD EPYC, AMD EPYC 9755, Intel Xeon).", "r²SCAN+rVV10 single point in our DFT code, with a search for lower electronic states, 25 runs (93 to 98 atoms): 72 to 495 s each on 16 vCPUs (AMD EPYC, AMD EPYC 9755, Intel Xeon, Intel Xeon 6975P-C, Intel Xeon Platinum 8259CL).", "r²SCAN+rVV10 relaxation of a molecule in our DFT code, with the learned potential PET-MAD choosing the steps, 5 runs (1 to 5 atoms): 11 to 115 s each on 8 vCPUs (AMD EPYC, Intel Xeon).", "r²SCAN+rVV10 single point of a molecule in our DFT code, with a search for lower electronic states, 5 runs (1 to 5 atoms): 17 to 90 s each on 8 vCPUs (AMD EPYC, AMD EPYC 9755, Intel Xeon).", "relaxations with the learned potential PET-MAD and D3(BJ) (97 atoms): 203 s on 8 vCPUs (Intel Xeon).", "search for the step's paths with the learned potential PET-MAD and D3(BJ) (98 atoms): 1,824 s on 16 vCPUs (AMD EPYC).", "starts for a second search with the learned potential PET-MAD and D3(BJ) (98 atoms): 271 s on 8 vCPUs (Intel Xeon).", "searches for saddles and their ends with a learned potential, and not DFT (98 atoms): 55 s on one shared H100.", "single points on a second search's paths with the learned potential PET-MAD and D3(BJ) (98 atoms): 70 s on 4 vCPUs (AMD EPYC).", "r²SCAN+rVV10 search for saddles and their ends in our DFT code, with the learned potential PET-MAD choosing the steps (98 atoms): 11,043 s on 16 vCPUs (Intel Xeon).", "first guesses at the step's saddles with the learned potential PET-MAD and D3(BJ) (98 atoms): 379 s on 16 vCPUs (AMD EPYC).", "relaxations with a learned potential, and not DFT (93 atoms): 21 s on one shared H100.", "checks of the proposed structures with the learned potential PET-MAD and D3(BJ) (98 atoms): 114 s on 8 vCPUs (AMD EPYC).", "rev-vdW-DF2 single point of a molecule in our DFT code, with a search for lower electronic states, 2 runs (1 to 5 atoms): 17 s each on 8 vCPUs (AMD EPYC).", "RPBE single point of a molecule in our DFT code, with a search for lower electronic states, 2 runs (1 to 5 atoms): 8 to 10 s each on 8 vCPUs (AMD EPYC).", "HSE06-D3(BJ) single point of a molecule in our DFT code, with a search for lower electronic states, 2 runs (1 to 5 atoms): 10 to 16 s each on 8 vCPUs (AMD EPYC).", "rev-vdW-DF2 single point in our DFT code, with a search for lower electronic states, 2 runs (97 atoms): 73 to 80 s each on 16 vCPUs (Intel Xeon).", "RPBE single point in our DFT code, with a search for lower electronic states, 2 runs (97 atoms): 37 to 81 s each on 16 vCPUs (AMD EPYC, Intel Xeon).", "HSE06-D3(BJ) single point in our DFT code, with a search for lower electronic states, 2 runs (97 atoms): 13 s each on one H100.", "rev-vdW-DF2 single points on 4 structures in our DFT code, with a search for lower electronic states, 2 runs (98 atoms): 493 to 518 s each on 16 vCPUs (AMD EPYC 9755).", "RPBE single points on 4 structures in our DFT code, with a search for lower electronic states, 2 runs (98 atoms): 311 to 319 s each on 16 vCPUs (AMD EPYC 9755).", "HSE06-D3(BJ) single points on 4 structures in our DFT code, with a search for lower electronic states, 2 runs (98 atoms): 57 to 70 s each on one H100.", "r²SCAN+rVV10 force constants by finite differences in our DFT code, 10 runs (93 to 98 atoms): 305 to 1,736 s each on 16 vCPUs (AMD EPYC, AMD EPYC 9755, Intel Xeon).", "r²SCAN+rVV10 force constants by finite differences in our DFT code, 2 runs (1 to 5 atoms): 24 to 86 s each on 8 vCPUs (AMD EPYC).", "search for open lines to the bond with the learned potential PET-MAD and D3(BJ) (98 atoms): 1,057 s on 16 vCPUs (AMD EPYC).", "r²SCAN+rVV10 search for a direct attack in our DFT code, with the learned potential PET-MAD choosing the steps, 5 runs (98 atoms): 1,956 to 6,229 s each on 16 vCPUs (AMD EPYC, Intel Xeon).", "single points of a molecule or a capped cluster in HSE06-D3(BJ), ωB97M-V, r²SCAN+rVV10, in a triple-zeta basis, in our DFT code, 7 runs (1 to 10 atoms): 3 to 85 s each on 8 vCPUs (AMD EPYC, Intel Xeon).", "CCSD(T) of a molecule or a capped cluster in a triple-zeta basis, with MP2 in a quadruple-zeta one, in our DFT code, 4 runs (9 to 10 atoms): 25 to 337 s each on 16 vCPUs (AMD EPYC, AMD EPYC 9755, Intel Xeon).", "CCSD(T) of a molecule or a capped cluster in a triple-zeta basis, with MP2 in a quadruple-zeta one, in our DFT code, 3 runs (1 to 5 atoms): 5 to 13 s each on 8 vCPUs (AMD EPYC)."]}